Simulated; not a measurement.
{"formula": "TlHg2PdBr8", "space_group": "P-1", "property": "refractive index and optical absorption", "method": {"name": "r²SCAN+rVV10 by independent particles, moved to HSE06's gap, without excitons, local fields, phonons or spin–orbit coupling", "program": "dft", "known_error": "We have no test on magnets, and in our tests on 54 other crystals with direct gaps over 1.2 eV, it missed the refractive index measured below the gap by 3% on average."}, "notes": ["The onsets share the error of HSE06's gap. We have no test on such magnets, and in our tests on 44 magnetic insulators of 3d metals HSE06 missed the measured gap by 0.7 eV on average.", "The remaining notes are on the crystal's structure and ground state.", "r²SCAN+rVV10 can choose the wrong magnetic order, or give one to a crystal that really has none."], "caution": "The crystal's structure or ground state is in some doubt; see the notes after the results.", "values": {"refractive_index_at_long_wavelengths": 2.78, "electronic_permittivity": 8.14, "refractive_index_at_589_nm": 2.91, "refractive_index_at_589_nm_by_polarisation": {"nearly perpendicular to the ac plane": 2.24, "perpendicular to the bc plane": 2.55, "at 4° from c": 3.93}, "birefringence_at_long_wavelengths": 1.395, "birefringence_at_589_nm": 1.693, "abbe_number": null, "onset_of_direct_absorption_at_1_per_μm_eV": 0.73, "onset_above_band_gap_eV": 0.06, "onset_of_direct_absorption_at_10_per_μm_eV": 0.74, "direct_absorption_at_589_nm_per_μm": 5.1, "efficiency_of_an_ideal_solar_cell_0.5_μm_thick_by_direct_absorption_percent": 19.9}, "structure": {"cell": {"a": 6.662, "b": 7.427, "c": 8.013, "alpha": 91.15, "beta": 72.49, "gamma": 90.33}, "sites": [["Tl", "1a", 0, 0, 0], ["Hg", "2i", 0.5013, 0.4554, 0.7358], ["Pd", "1b", 0, 0, 0.5], ["Br", "2i", 0.2454, 0.8896, 0.6505], ["Br", "2i", 0.2575, 0.8879, 0.2292], ["Br", "2i", 0.2401, 0.3778, 0.4985], ["Br", "2i", 0.2352, 0.3666, 1.014]], "relaxed_in": "r²SCAN+rVV10", "starting_structure": "a calculated one from the Alexandria database"}, "ground_state": {"method": "r²SCAN+rVV10", "program": "dft", "energy_above_hull_meV_per_atom": 90, "magnetic_order": "antiferromagnetic"}, "notes_on_the_results": {"notes": ["Every transition is moved up by 0.46 eV, which makes the least direct gap 0.73 eV, as in HSE06. The band gap in HSE06 is 0.68 eV, and without phonons nothing is absorbed between the two.", "The transition across r²SCAN+rVV10's least direct gap is weak: its Kane energy 2|p|²/m is 0.14 eV, as a mean over polarisations. The first transition at that point whose mean Kane energy is 1 eV or more lies 2.40 eV higher. But absorption is strong just above that gap, so the transition across the least direct gap doesn't describe the edge.", "Up to 8 eV, the mean ε₂, smoothed by 0.1 eV, has 7 peaks, of which the lowest in energy and the most prominent are 11 at 0.8 eV, 4.0 at 2.2 eV, 3.9 at 5.5 eV and 5.2 at 6.4 eV.", "Light of 589 nm lies above the direct gap, so the index there is the real part of a complex one, which we haven't tested and which can change fast with the wavelength. The mean index doesn't rise from 656 nm to 486, where it is 2.61 and 2.44, so it has no Abbe number.", "The mean indices, the absorption, its onsets and the efficiency are from n and k averaged over the three principal polarisations, whose permittivities are the eigenvalues of the complex tensor. The electronic permittivity is the mean of those eigenvalues in the static limit, and so needn't be the mean index squared. At 589 nm the three polarisations have indices of 2.25, 2.55 and 3.93, and coefficients 4πk/λ of 2.5, 3.3 and 9.4 per μm. Where the polarisations differ much, a real film or powder can be far from their mean, depending on its grains' size and orientation.", "Sunlight (AM1.5G) offers 61.1 mA/cm² above the band gap of 0.68 eV, of which a film 500 nm thick on a mirror, with no reflection at its front, absorbs 53.9 by direct transitions. With only the radiative loss of a perfect absorber with that gap, a film's efficiency would be 19.9%. That is as uncertain as the absorption near the edge.", "The shift exceeds the gap that it corrects, so the strength of the absorption near the edge is uncertain. Where that absorption is strong, the index is uncertain too, even at long wavelengths. In a magnet one shift for all transitions is crude, and those within an ion's own shell, which colour many such crystals, are missing. Local fields would lower the index and the absorption most for light polarised perpendicular to its layers. In our tests on four layered semiconductors, that index less the one within the layers was 0.2 to 0.6 too high, so a large birefringence may be half the real one, and a small one many times too small or of the wrong sign. If p, d or f levels of Tl and Hg form a band edge, spin–orbit coupling mixes them, which can brighten a weak or forbidden transition, though not one that parity forbids.", "The remaining notes are on the crystal's structure and ground state.", "In r²SCAN+rVV10, a gap as narrow as this crystal's is often half the real one, or less."]}, "run_times": {"this_property": ["HSE06 single point with band energies, 2 runs (24 atoms, 12 k-points, spin-polarised): 86 s (bands at 9 k-points) and 99 s (bands at 7 k-points) on 32 vCPUs (Intel Xeon).", "PBEsol+U single point (24 atoms, 4 k-points, spin-polarised): 15 s on 4 vCPUs (Intel Xeon).", "HSE06 single point (24 atoms, 12 k-points, spin-polarised): 84 s on 32 vCPUs (Intel Xeon).", "r²SCAN+rVV10 single point with independent-particle optics (24 atoms, 120 k-points, 60-point k-mesh for the optics, 268 bands, k·p interpolation between the k-points, spin-polarised): 3.1 min on 16 vCPUs (Intel Xeon).", "r²SCAN+rVV10 single point with independent-particle optics (24 atoms, 120 k-points, 1 k-point for the optics, 42 empty bands, spin-polarised): 2.5 min on 16 vCPUs (Intel Xeon).", "Together these used 3.9 vCPU-hours."]}}